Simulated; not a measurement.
{"formula": "TiOCl", "space_group": "Pmmn", "property": "vacancy", "of": {"defect": "O vacancy", "charge": 0}, "method": {"name": "r²SCAN+U+rVV10 (U = 1.4 eV on Ti) supercell, relaxed in a fixed cell", "program": "dft", "known_error": ""}, "notes": ["It is in an antiferromagnetic supercell of 72 atoms that repeats every 10.5 Å.", "With a U, the energy of elemental O has a shift that is fitted to measured formation enthalpies.", "In the compound the chemical potential of O is at most its element's, and wherever it is lower, the vacancy costs less by as much.", "Only the neutral defect was calculated, though in a crystal with a gap a charged one may cost less.", "The remaining notes are on the crystal's structure and ground state.", "r²SCAN+U+rVV10 can choose the wrong magnetic order, or give one to a crystal that really has none.", "A U can give moments to a compound with one d electron that really has none, as it does the metal SrVO₃, and VO₂, whose ions really pair."], "caution": "Some of these results are doubtful; see the notes after them.", "structure": {"origin_choice": 2, "cell": {"a": 3.414, "b": 3.774, "c": 7.973}, "sites": [["Ti", "2a", 0.25, 0.25, 0.1204], ["O", "2b", 0.25, 0.75, 0.0549], ["Cl", "2b", 0.25, 0.75, 0.6654]], "relaxed_in": "r²SCAN+U+rVV10 (U = 1.4 eV on Ti)", "starting_structure": "a measured one from the Crystallography Open Database"}, "values": {"formation_energy_with_its_atom_put_in_its_element_eV": 6.5, "element_as": "O₂'s fitted energy", "change_of_net_moment_muB": 0.0}, "ground_state": {"method": "r²SCAN+U+rVV10", "program": "dft", "energy_above_hull_meV_per_atom": 0, "magnetic_order": "antiferromagnetic"}, "notes_on_the_results": {"notes": ["Relaxing moves the nearest atoms: 4 Ti by 0.05 Å inwards on average.", "The crystal's gap in r²SCAN+U+rVV10 is 1.39 eV, and the vacancy leaves no level deep in it, and no free electrons or holes. Its filled levels lie up to about 0.2 eV above the valence band, so any electrons that it frees lie there or lower.", "Taken as a simple anion's, the vacancy frees two electrons. A U can hold them on single atoms, so relaxations were started with them on chosen atoms, and with none chosen. In the lowest, no single atom with a U takes up much of them. Every start ended in that state. Other placements may be lower.", "A learned potential (PET-OMat) gave DFT its first guess, and found no other low minimum by pushing the atoms around this vacancy."]}, "run_times": {"this_property": ["The learned potential PET-OMat, relaxations of a supercell with a vacancy (71 atoms, 1 defect position): 66 s on 16 vCPUs (AMD EPYC).", "r²SCAN+U+rVV10 relaxation in a fixed cell, 4 runs (6 k-points, spin-polarised): from 76 s to 5.0 min (both of those: 71 atoms, 7 steps) on 16 vCPUs, summing to 11 min.", "r²SCAN+U+rVV10 single point (12 atoms, 36 k-points, spin-polarised): 21 s on 4 vCPUs (Intel Xeon).", "r²SCAN+U+rVV10 single point, 3 runs (spin-polarised): from 14 s (12 atoms, 96 k-points) to 86 s (71 atoms, 16 k-points) on 16 vCPUs (Intel Xeon), summing to 2.6 min.", "Together these used 4.1 vCPU-hours.", "Its runs, timed or not, include those on the perfect crystal, but not any shared ones behind its element's energy."]}}